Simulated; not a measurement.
{"formula": "Sr2MoO4", "space_group": "Immm", "property": "core-level binding energy in X-ray photoemission", "of": {"line": "Mo 3d5/2"}, "method": {"name": "r²SCAN+U (U = 2.7 eV on Mo) without the valence electrons' spin–orbit coupling, with a core electron lifted to the Fermi level on one atom in a supercell of 42 atoms, and the valence electrons relaxed (ΔSCF)", "program": "dft", "known_error": "We have set no line with a U against a measurement. Without one, r²SCAN's own energies in crystals with a gap were usually too high, by up to 1.3 eV for a 1s line and 3.8 for others."}, "notes": ["Whether the hole leaves its atom in the same spin state wasn't checked.", "The energies are the calculation's own, with no measured line to set their scale. In the supercell, the DFT code's search for a lower state of the electrons was off. Satellites, vibrations and surfaces are left out.", "The remaining notes are on the crystal's structure and ground state.", "r²SCAN+U can choose the wrong magnetic order, or give one to a crystal that really has none.", "With a U, an order of the d orbitals can distort a crystal far more than it really does."], "caution": "Some of these results are doubtful; see the notes after them.", "values": {"binding_energy_from_the_fermi_level_eV": 228.98, "counted_from": "the Fermi level"}, "structure": {"cell": {"a": 3.89, "b": 4.021, "c": 12.801}, "sites": [["Sr", "4i", 0, 0, 0.352], ["Mo", "2a", 0, 0, 0], ["O", "2b", 0, 0.5, 0.5], ["O", "2d", 0.5, 0, 0.5], ["O", "4i", 0, 0, 0.1632]], "relaxed_in": "r²SCAN+U (U = 2.7 eV on Mo)", "starting_structure": "a calculated one from the Materials Project"}, "ground_state": {"method": "r²SCAN+U", "program": "dft", "energy_above_hull_meV_per_atom": 6, "magnetic_order": "antiferromagnetic", "kind_of_order_is_decided_in_this_method": false}, "notes_on_the_results": {"notes": ["The spins were started in the crystal's antiferromagnetic order. The calculated moment on Mo, if it is real, would split the line into a multiplet. The hole's spin is lined up with it in the cheaper way, and only that one energy is given.", "A magnetic oxide or halide that has no gap here may be a false metal, whose orbitals can rearrange throughout the supercell once the hole lowers the symmetry, and so make the hole too cheap. A cell of 14 atoms gives the same cost within 0.2 eV, which shows no sign of such a rearrangement. It doesn't tell whether the real crystal has a gap.", "The remaining notes are on the crystal's structure and ground state.", "The crystal's relaxation began in space group I4/mmm with 7 atoms in the primitive cell, and didn't keep that symmetry.", "The magnetic order is undecided, since the states that were compared may fill their orbitals differently.", "Against the structure on which the magnetic orders were first compared, the lowest one's relaxation strains the crystal by up to 1.7%.", "The crystal comes out as a metal with its U, which suits insulators: a U favours moments, and an order of charges or orbitals that would open a gap can be missed."]}, "run_times": {"this_property": ["r²SCAN+U single point, 2 runs (14 atoms, spin-polarised): 8 s (135 k-points) and 9 s (120 k-points) on 16 vCPUs (AMD EPYC).", "r²SCAN+U ΔSCF core-level binding energy from a ground state and a core-hole run, 2 runs (spin-polarised): 24 s (14 atoms, 120 k-points) and 2.0 min (42 atoms, 45 k-points) on 16 vCPUs (AMD EPYC).", "r²SCAN single point (14 atoms, 135 k-points, spin-polarised): 16 s on 16 vCPUs (AMD EPYC).", "r²SCAN ΔSCF core-level binding energy from a ground state and a core-hole run (42 atoms, 45 k-points, spin-polarised): 2.1 min on 16 vCPUs (AMD EPYC).", "Together these used 81 vCPU-minutes."]}}